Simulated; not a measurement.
{"formula": "C12H8N2O6U", "space_group": "Cc", "property": "surface energy and band edges", "of": {"face": "(0 2 1)", "terminations": ["H (out of CH), with OH at 0.49 Å, 2 C (out of C6O2H3) at 0.93 Å, C at 1.42 Å, C at 1.59 Å, C (out of CO) at 2.07 Å and OH2 at 2.25 Å beneath it as cut", "O (out of CO), with H at 0.83 Å, C4O2H3 (out of C6O2H3) at 1.17 Å, CN at 1.69 Å, C2H at 1.87 Å, C (out of CH) at 2.00 Å and C at 2.33 Å beneath it as cut"]}, "method": {"name": "r²SCAN+rVV10 on a slab", "program": "dft"}, "notes": ["The cut isn't flat, but goes round some atoms.", "The cut breaks 0.9 U–O (2.36 Å) bonds per nm², for the two new faces together.", "The slab's two sides differ, so its energy and stress are their means, and any pair of numbers is in the order of the terminations.", "The slab is bare and stoichiometric. A learned potential (PET-OMat) chose its cut.", "The values leave out spin–orbit coupling.", "The remaining notes are on the crystal's structure and ground state.", "The gap in r²SCAN+rVV10 is typically 20 to 30% too narrow, by our tests.", "With spin–orbit coupling a gap in r²SCAN+rVV10 is usually too narrow, so it needn't be nearer the real one than the gap without."], "caution": "Some of these results are doubtful; see the notes after them.", "values": {"mean_surface_energy_J_per_m2": null, "ionisation_energy_eV": null, "electron_affinity_eV": null}, "structure": {"cell": {"a": 8.397, "b": 12.395, "c": 11.83, "beta": 98.38}, "sites": [["N", "4a", 0, 0.0228, 0], ["N", "4a", 0.0089, 0.3342, 0.0241], ["H", "4a", 0.0792, 0.3942, 0.1865], ["H", "4a", 0.1085, 0.004, 0.8566], ["H", "4a", 0.1032, 0.239, 0.6215], ["H", "4a", 0.1619, 0.1313, 0.2509], ["H", "4a", 0.159, 0.2874, 0.4235], ["H", "4a", 0.3242, 0.1563, 0.7569], ["H", "4a", 0.3753, 0.0732, 0.9477], ["H", "4a", 0.404, 0.1387, 0.1492], ["U", "4a", 0.2375, 0.4144, 0.9261], ["C", "4a", 0.0164, 0.0568, 0.1089], ["C", "4a", 0.1273, 0.0303, 0.9447], ["C", "4a", 0.1583, 0.1007, 0.1649], ["C", "4a", 0.2176, 0.2206, 0.5941], ["C", "4a", 0.2467, 0.2458, 0.4845], ["C", "4a", 0.275, 0.0701, 0.9956], ["C", "4a", 0.291, 0.1061, 0.1077], ["C", "4a", 0.3396, 0.1729, 0.6692], ["C", "4a", 0.3694, 0.4555, 0.6651], ["C", "4a", 0.3947, 0.219, 0.4537], ["C", "4a", 0.4408, 0.2506, 0.3401], ["C", "4a", 0.483, 0.1454, 0.6311], ["O", "4a", 0.0745, 0.2933, 0.8202], ["O", "4a", 0.1053, 0.4792, 0.3716], ["O", "4a", 0.2478, 0.5034, 0.1063], ["O", "4a", 0.3651, 0.307, 0.9816], ["O", "4a", 0.3759, 0.4223, 0.7663], ["O", "4a", 0.3588, 0.3128, 0.2758]], "relaxed_in": "r²SCAN+rVV10", "starting_structure": "a measured one from the Crystallography Open Database", "slab": {"atoms": 174, "thickness_A": 16.4, "surface_cell": {"a": 8.4, "b": 13.47, "gamma": 79.4}}}, "ground_state": {"method": "r²SCAN+rVV10", "program": "dft", "energy_above_hull_meV_per_atom": 213, "magnetic_order": "none"}, "notes_on_the_results": {"notes": ["As cut, the slab has an electric field inside, from a polar cut or from charge that passes between its sides, and it wasn't relaxed. Another termination of this face needn't have one. Such a field tilts a slab's levels, and makes its energy depend on its thickness. So its figures are unreliable, and none is given as a value.", "The remaining notes are on the crystal's structure and ground state.", "Its volume ends 6% smaller than in the measured structure from which it began. The calculation leaves out thermal and zero-point expansion."], "on_the_method": {"known_error": "None applies, since it gives no value."}}, "run_times": {"this_property": ["The learned potential PET-OMat, first guess at the structure, which DFT may not use (58 atoms): 31 s on 4 vCPUs (AMD EPYC).", "The learned potential PET-OMat, screening and relaxations of candidate slabs, 4 runs: from 6.4 min (at most 128 atoms, 1 face) to 12 min (at most 128 atoms, 6 faces) on 16 vCPUs (AMD EPYC), summing to 36 min.", "r²SCAN+rVV10 relaxation in a fixed cell, 2 runs (4 k-points, cell with vacuum): 86 s (116 atoms, 10 steps) and 2.3 min (174 atoms, 11 steps) on 16 vCPUs (AMD EPYC).", "r²SCAN+rVV10 single point, 8 runs: from 21 s (58 atoms, 24 k-points) to 1.9 min (174 atoms, 6 k-points, cell with vacuum) on 16 vCPUs (AMD EPYC), summing to 5.9 min.", "r²SCAN+rVV10 single point with band energies, 2 runs: 8 s (58 atoms, 18 k-points, bands at 1 k-point) and 2.3 min (174 atoms, 6 k-points, bands at 17 k-points, cell with vacuum) on 16 vCPUs (AMD EPYC).", "HSE06 single point with band energies (58 atoms, 18 k-points, bands at 4 k-points): 3.9 min on 32 vCPUs (AMD EPYC).", "HSE06 single point (116 atoms, 4 k-points, cell with vacuum): 37 min on 32 vCPUs (AMD EPYC).", "Together these used 35 vCPU-hours.", "These runs were for 3 cuts of its faces together."]}}